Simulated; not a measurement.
{"formula": "BaAg2O2", "space_group": "I4_1/amd", "property": "point defect", "of": {"defect": "interstitial H"}, "method": {"name": "DD-RSH-CAM supercell at one k-point, with the atoms held where r²SCAN left them after a search in PBEsol, and corrected for its size", "program": "VASP 6.6.1, with our DFT code for the band gap and the permittivities, and pydefect 0.10.1 for the correction"}, "notes": ["Charges from +1 to −1 were calculated, in a supercell of 50 atoms whose images lie 10.7 Å apart. There, at one mean-value k-point, away from Γ, VASP relaxed eleven defect structures with PBEsol, and then, with r²SCAN, the best at each charge that the defect held. A relaxation stops, often at its first step in the second functional, once it is predicted to gain under 4 meV more in the first or 8 meV in the second, and that gain is counted. One that runs out of steps may have up to 50 meV left. The size correction (after Kumagai and Oba) uses a static permittivity of 10.4 to 19.9 by axis.", "Only its likeliest places were calculated, so a lower one may have been missed. Only the nearest neighbours are listed, so longer bonds may be left out.", "In our tests on nine oxides of Zn, Cd or main-group metals, DD-RSH-CAM's gap was always wider than the measured one, by 0.7 eV on average. So this gap may be too wide, and levels may lie nearer one edge or both than is given.", "The remaining notes are on the crystal's structure and ground state.", "r²SCAN puts Cu's and Ag's filled d levels too high, so such a compound's gap is typically 0.8 to 1.5 eV too narrow, and can close."], "caution": "Some of these results are doubtful; see the notes after them.", "values": {"host_band_gap_eV": 3.76, "stable_charges": null, "transition_levels": [{"charges": "+1/-1", "above_valence_band_eV": null, "below_conduction_band_eV": null}]}, "structure": {"origin_choice": 2, "cell": {"a": 5.856, "c": 10.813}, "sites": [["Ag", "8c", 0, 0, 0], ["Ba", "4b", 0, 0.25, 0.375], ["O", "8e", 0, 0.25, 0.1363]], "relaxed_in": "r²SCAN", "starting_structure": "a calculated one from the Materials Project"}, "ground_state": {"method": "r²SCAN", "program": "our DFT code", "energy_above_hull_meV_per_atom": 17, "magnetic_order": "none"}, "notes_on_the_results": {"notes": ["VASP then ran DD-RSH-CAM on three of the defect's structures and on the perfect cell, with the atoms held. Those are the states that were stable in r²SCAN or might become so, and the hybrid hasn't tested any other charge. The valence-band top is the perfect cell's highest level, moved by r²SCAN's step from its k-point to the true top, and the gap of 3.8 eV is DD-RSH-CAM's by our DFT code. DD-RSH-CAM's share of exact exchange falls from 100% at short range to 18% at long range, which is the inverse of the crystal's electronic permittivity, and is half way between at 0.4 Å.", "As the Fermi level rises through the gap, the defect's charge seems to go from +1 to −1. (+1/−1) isn't settled: at a charge of 0, the search for a trapped electron found only one that has at most a quarter of its orbital on any one atom, and whose depth this method can't give. Such a carrier can still be a small polaron that one atom shares with its neighbours. By r²SCAN or r²SCAN+rVV10, with the self-interaction taken out, most that we examined had over two thirds of their orbital on seven atoms. Whatever that state's energy, the charges +1 and −1 cross 2.80 eV above the valence-band top and 0.96 eV below the conduction-band bottom, so the donor level is at least that deep. The charge of −1 may not be stable at all, since the state at a charge of 0 may lie lower.", "Counting from the valence-band top, the study from r²SCAN's energies, in HSE06's gap of 3.1 eV, has (+1/−1) unsettled at 2.27 eV.", "At a charge of +1, it has 1 O at 0.98 Å, and one Ag atom has moved 1.1 Å away from it. At a charge of −1, it has 1 O at 1.00 Å, and 2 Ag atoms have moved 0.7 to 0.8 Å off their sites.", "In r²SCAN the lowest state at a charge of −1 came from the proton's own structure, and lies 0.56 eV below the best from the other starting structures. From +1 to that state the H stays bonded to O, and one Ag–O bond lengthens from 2.11 to 2.95 Å."], "on_the_method": {"known_error": "This sort of defect wasn't checked systematically, but donors' levels deeper than 0.1 eV were 0.4 eV from measured ones on average, and anion vacancies' 0.2 eV."}}, "run_times": {"this_property": ["Our DFT code, r²SCAN DFPT permittivity and Born charges with their ground state (10 atoms, 75 k-points, further k-points of its own for the field's response): 62 s on 4 vCPUs (Intel Xeon Platinum 8488C).", "Our DFT code, RPA@r²SCAN dielectric matrix at one q-point with its ground state (10 atoms, 4 k-points, 773 empty bands, 150 eV screening cutoff): 10 s on 16 vCPUs (AMD EPYC).", "Our DFT code, DD-RSH-CAM single point (10 atoms, 75 k-points): 26 s on 16 vCPUs (AMD EPYC).", "Our DFT code, r²SCAN single point (10 atoms, 75 k-points): 5 s on 4 vCPUs (Intel Xeon Platinum 8488C).", "Our DFT code, HSE06 single point (10 atoms, 75 k-points): 20 s on 16 vCPUs (AMD EPYC).", "Our DFT code, r²SCAN single point with band energies (10 atoms, 5×5×5 k-mesh, bands at 4 k-points): 8 s on 4 vCPUs (AMD EPYC).", "Our DFT code, r²SCAN DFPT Γ-point phonons, permittivity and Born charges with their ground state (10 atoms, 75 k-points, further k-points of its own for the field's response): 18 s on 16 vCPUs (AMD EPYC).", "pydefect, finite-size charge corrections, 21 runs: 2 to 3 s each on 4 vCPUs, summing to 57 s.", "Its runs, timed or not, include those on the perfect crystal, and the semilocal search for the defect's structures."]}}